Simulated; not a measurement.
{"formula": "Ca2Co12P7", "space_group": "P-6", "property": "plasma frequency and Fermi velocity", "method": {"name": "r²SCAN", "program": "The DFT code and BoltzTraP2 26.3.1", "known_error": "In our tests on 28 metals, its plasma frequencies missed the measured ones by 13% in the median and were mostly too high, most of all in the magnets Fe and FeSn, at 1.7 and 2.6 times the measured."}, "notes": ["BoltzTraP2 interpolated the bands from 280 irreducible k-points. The sums over the Fermi surface are at 300 K, without spin–orbit coupling. The plasma frequency is Drude's, unscreened. All electrons are taken to have one mean free path λ, which isn't calculated. Correlations that make electrons heavier are left out.", "These are the figures of the magnetic order that is given, and can change much with that order.", "The remaining notes are on the crystal's structure and ground state.", "r²SCAN can give a metal moments that are too large, or that the real one lacks, and can choose the wrong order."], "values": {"plasma_frequency_eV": 1.38, "rms_fermi_velocity_1e5_m_per_s": 1.99, "resistivity_times_mean_free_path_1e-16_ohm_m2": 55.9, "lowest_plasma_frequency_eV": 0.88, "highest_plasma_frequency_eV": 2.04, "resistivity_times_mean_free_path_along_best_axis_1e-16_ohm_m2": 27.6, "resistivity_times_mean_free_path_along_worst_axis_1e-16_ohm_m2": 115, "spin_polarisation_of_current_percent": 48}, "structure": {"cell": {"a": 8.929, "c": 3.592}, "sites": [["Ca", "1a", 0, 0, 0], ["Ca", "1d", "1/3", "2/3", 0.5], ["Co", "3j", 0.093, 0.391, 0], ["Co", "3j", 0.3938, 0.2166, 0], ["Co", "3k", 0.0505, 0.7647, 0.5], ["Co", "3k", 0.5476, 0.1246, 0.5], ["P", "1e", "2/3", "1/3", 0], ["P", "3j", 0.0794, 0.6347, 0], ["P", "3k", 0.264, 0.0428, 0.5]], "relaxed_in": "r²SCAN", "starting_structure": "a measured one from the Crystallography Open Database"}, "ground_state": {"method": "r²SCAN", "program": "dft", "energy_above_hull_meV_per_atom": 0, "magnetic_order": "ferromagnetic"}, "notes_on_the_results": {"notes": ["The plasma frequency is 0.88 eV in the ab plane and 2.04 along c, with a root mean square of 1.38.", "The resistivity times λ is 115 × 10⁻¹⁶ Ω m² in the ab plane and 27.6 along c, with a harmonic mean of 55.9.", "The mean plasma frequency is 1.18 eV for the majority spin and 0.70 eV for the minority spin, which add in squares. In these sums the two spins have 0.17 and 0.05 states per eV and atom, with root-mean-square velocities of 1.95 and 2.13 × 10⁵ m/s. With one relaxation time, the current's spin polarisation is 48%, in favour of the majority spin."]}, "run_times": {"this_property": ["r²SCAN single point with band energies, 5 runs (21 atoms, 504 k-points, spin-polarised): from 71 s (bands at 42 k-points) to 2.7 min (bands at 320 k-points) on 16 vCPUs (AMD EPYC), summing to 9.9 min.", "BoltzTraP2, band interpolation and Boltzmann transport, 3 runs (21 atoms): from 6 s (16 bands, 42 irreducible k-points) to 6 s (17 bands, 280 irreducible k-points) on 4 vCPUs (Intel Xeon), summing to 18 s.", "Together these used 2.7 vCPU-hours."]}}